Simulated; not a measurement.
{"material": "Ru(0001) on BaO-ended BaZrO₃(001) (cubic perovskite structure)", "family": "metal films on oxides and halides", "design": {"metal": "Ru(0001)", "substrate": "BaZrO3(001):BaO"}, "interface": "Ru(0001) on BaO-ended BaZrO₃(001) (cubic perovskite structure)", "metal_structure": "hcp", "model": "A clean film on a clean face, at 0 K. It is strained to a common cell with at least six of its atoms to a layer, and never to a smaller one or a multiple of that, even where the two lattices match, so it usually meets the face at many different sites. The work of adhesion is the work to part them, or twice the metal's surface energy if that is less. The contact angle follows from it by the Young–Dupré equation.", "method": "r²SCAN+rVV10 with PAW at 450 eV, in the DFT code. The learned potential PET-MAD searched for the face's reconstruction and the film's placing, and DFT relaxed the lowest that it found, with the ceramic's lower half held and the film's outer layers rigid. There is no dipole correction. Each material's crystal and surface energy, and an insulator's band edges, were calculated once beforehand, and aren't among this design's timed runs.", "check_against_measurements": {"summary": "The work of adhesion was compared with published wetting, mostly read at second hand (Harding 1970, Ogino 1973, Li 1992, Gladkikh 2015, and others). Nearly all is of liquid drops, whose works were divided by 0.78, the median ratio of the liquids' measured tensions to the calculated surface energies. On 46 pairs, changes were 0.73 J/m² off, against 0.84 for predicting none, but changes of substrate alone were no better than predicting none, and Fe, Co and Ni on silica came out about 1 J/m² too low. So the least change is supported only for a change of metal. A single contact angle, fitted to all pairs, does better, at 0.60. Pairs that reacted in the laboratory were left out, though some are allowed here, such as Ti on MgO. The angle was not scored, and the height and the barrier are unchecked. Three pairs that were found later, on Y₂O₃ and BaTiO₃, were missed by 0.4 to 0.6 J/m², and leave those figures nearly as they are. Only 16 of the listed crystals were compared, so the rest are unchecked, as are films of Sb, Bi and compounds.", "properties": {"work of adhesion": {"bar": "missed, with an error in a change of 0.73 J/m² where at most 0.45 was allowed, and 73% of signs right where 80% were needed", "least_change_taken_as_resolved": "0.8 J/m²"}}, "failed": {"a work of adhesion's change between two substrates": "an error in a change of 0.68 J/m², against a bar of 0.45 and 0.60 for predicting no change"}}, "work_of_adhesion_J_per_m2": 0.82, "work_to_part_J_per_m2": 0.82, "work_to_part_before_sides_relax_J_per_m2": 1.3, "work_to_part_by_PET_MAD_J_per_m2": 0.62, "contact_angle_degrees": 138, "metal_surface_energy_J_per_m2": 3.24, "ceramic_surface_energy_mean_of_both_faces_J_per_m2": 1.36, "first_layer_above_highest_ceramic_atom_angstrom": 2.66, "first_layer_to_nearest_ceramic_atom": {"Ru–Ba": {"least_angstrom": 3.27, "mean_angstrom": 3.59}, "Ru–O": {"least_angstrom": 1.86, "mean_angstrom": 3.42}, "Ru–Zr": {"least_angstrom": 4.37, "mean_angstrom": 5.35}}, "area_angstrom2": 105.5, "film_principal_strains": [0.0239, -0.0368], "angle_as_laid_between_film_shortest_in_plane_bond_and_face_shortest_repeat_degrees": 10.3, "k_mesh": [3, 2, 1], "electron_barrier_with_HSE06_edges_eV": 2.5, "ceramic_HSE06_gap_on_its_mesh_eV": 4.71, "barrier_range_over_the_middle_atoms_eV": 1.39, "barrier_definition": "The bulk's HSE06 conduction edge, lined up on the electrostatic potential at the slab's middle atoms, less the slab's r²SCAN+rVV10 Fermi level. The range is the span of those atoms' line-ups. That span is between single sites of a thin, relaxed slab, and isn't the mean's error. In 101 test designs the innermost atoms alone moved the mean by at most about 0.25 eV.", "bulk_HSE06_and_r2SCAN_edges_seconds_on_16_CPUs": 10, "structure_relaxed_by_PET_MAD": {"cell_angstrom": [[4.193, 8.387, 0.0], [-8.387, 8.387, 0.0], [0.0, 0.0, 26.682]], "elements": ["Ba", "Ba", "Ba", "Ba", "Ba", "Ba", "O", "O", "O", "O", "O", "O", "Zr", "Zr", "Zr", "Zr", "Zr", "Zr", "O", "O", "O", "O", "O", "O", "O", "O", "O", "O", "O", "O", "Ba", "Ba", "Ba", "Ba", "Ba", "Ba", "O", "O", "O", "O", "O", "O", "Zr", "Zr", "Zr", "Zr", "Zr", "Zr", "O", "O", "O", "O", "O", "O", "O", "O", "O", "O", "O", "O", "Ru", "Ru", "Ru", "Ru", "Ru", "Ru", "Ru", "Ru", "Ru", "Ru", "Ru", "Ru", "Ru", "Ru", "Ru", "Ru", "Ru", "Ru", "Ru", "Ru", "Ru", "Ru", "Ru", "Ru", "Ru", "Ru", "Ru", "Ru", "Ru", "Ru", "Ru", "Ru", "Ru", "Ru", "Ru", "Ru", "Ru", "Ru", "Ru", "Ru", "Ru", "Ru", "Ru", "Ru", "Ru", "Ru", "Ru", "Ru", "Ru", "Ru", "Ru", "Ru", "Ru", "Ru", "Ru", "Ru", "Ru", "Ru", "Ru", "Ru", "Ru", "Ru", "Ru", "Ru", "Ru", "Ru", "Ru", "Ru"], "positions_angstrom": [[-4.271, 4.142, 11.645], [-4.292, 8.436, 11.624], [-4.197, 12.593, 11.625], [-0.017, -0.033, 11.629], [0.07, 4.107, 11.609], [0.073, 8.434, 11.665], [2.042, 10.399, 11.692], [-2.1, 6.266, 11.964], [-2.013, 10.568, 11.698], [-2.133, 14.67, 11.673], [-6.305, 10.506, 11.674], [2.145, 6.32, 11.677], [-2.106, 2.087, 9.678], [-2.099, 6.287, 9.623], [-2.093, 10.482, 9.684], [-6.3, 6.283, 9.67], [-6.294, 10.481, 9.654], [2.098, 6.292, 9.673], [-0.001, 10.476, 9.573], [-4.162, 6.291, 9.693], [-4.187, 10.47, 9.64], [-4.194, 14.674, 9.594], [-0.008, 2.104, 9.62], [-0.034, 6.279, 9.697], [-2.099, 4.219, 9.71], [-2.098, 8.353, 9.723], [-2.09, 12.577, 9.594], [-6.277, 8.385, 9.618], [2.087, 4.195, 9.61], [2.088, 8.384, 9.586], [-4.193, 4.193, 7.491], [-4.193, 8.387, 7.491], [-4.193, 12.58, 7.491], [0.0, 0.0, 7.491], [0.0, 4.193, 7.491], [0.0, 8.387, 7.491], [-2.097, 2.097, 7.491], [-2.097, 6.29, 7.491], [-2.097, 10.483, 7.491], [-6.29, 6.29, 7.491], [-6.29, 10.483, 7.491], [2.097, 6.29, 7.491], [-2.096, 2.097, 5.516], [-2.096, 6.29, 5.516], [-2.096, 10.483, 5.516], [-6.29, 6.29, 5.516], [-6.29, 10.483, 5.516], [2.097, 6.29, 5.516], [-0.0, 10.483, 5.502], [-4.194, 6.29, 5.502], [-4.194, 10.483, 5.502], [-4.194, 14.676, 5.502], [-0.0, 2.097, 5.502], [-0.0, 6.29, 5.502], [-2.097, 4.193, 5.5], [-2.097, 8.386, 5.5], [-2.097, 12.58, 5.5], [-6.29, 8.386, 5.5], [2.096, 4.193, 5.5], [2.096, 8.386, 5.5], [-7.004, 18.527, 14.772], [-7.877, 21.059, 14.823], [-8.948, 23.455, 14.781], [-2.304, 13.11, 14.813], [-3.258, 15.563, 14.814], [-4.289, 18.093, 14.822], [-5.302, 20.579, 14.807], [-6.309, 23.013, 13.876], [-7.184, 25.364, 14.815], [-1.583, 17.554, 14.814], [-2.497, 20.014, 14.796], [-3.538, 22.495, 14.788], [-4.586, 24.852, 14.837], [-9.687, 19.038, 14.756], [0.187, 19.464, 14.823], [-0.825, 22.001, 14.82], [-5.978, 16.078, 14.812], [-5.757, 17.591, 16.879], [-6.738, 20.055, 16.896], [-7.707, 22.539, 16.912], [-9.447, 20.543, 16.865], [-2.049, 14.626, 16.904], [-3.05, 17.101, 16.891], [-4.022, 19.576, 16.895], [-5.026, 22.051, 16.895], [-6.007, 24.471, 16.936], [-0.324, 16.596, 16.877], [-1.312, 19.068, 16.904], [-2.298, 21.529, 16.886], [-3.284, 23.996, 16.905], [-8.472, 18.085, 16.854], [-6.962, 26.954, 16.891], [0.414, 21.037, 16.882], [-4.759, 15.125, 16.901], [-6.985, 18.546, 19.054], [-7.971, 21.013, 19.054], [-8.958, 23.479, 19.054], [-2.298, 13.12, 19.054], [-3.285, 15.586, 19.054], [-4.271, 18.053, 19.054], [-5.258, 20.519, 19.054], [-6.245, 22.986, 19.054], [-7.231, 25.453, 19.054], [-1.558, 17.559, 19.054], [-2.545, 20.026, 19.054], [-3.531, 22.493, 19.054], [-4.518, 24.959, 19.054], [-9.698, 19.039, 19.054], [0.169, 19.533, 19.054], [-0.818, 21.999, 19.054], [-5.998, 16.08, 19.054], [-5.751, 17.56, 21.182], [-6.738, 20.026, 21.182], [-7.725, 22.493, 21.182], [-9.451, 20.52, 21.182], [-2.051, 14.6, 21.182], [-3.038, 17.066, 21.182], [-4.025, 19.533, 21.182], [-5.011, 21.999, 21.182], [-5.998, 24.466, 21.182], [-0.325, 16.573, 21.182], [-1.311, 19.04, 21.182], [-2.298, 21.506, 21.182], [-3.285, 23.973, 21.182], [-8.465, 18.053, 21.182], [-6.985, 26.933, 21.182], [0.415, 21.013, 21.182], [-4.765, 15.093, 21.182]]}, "structure_relaxed_by_DFT": {"cell_angstrom": [[4.193, 8.387, 0.0], [-8.387, 8.387, 0.0], [0.0, 0.0, 26.682]], "elements": ["Ba", "Ba", "Ba", "Ba", "Ba", "Ba", "O", "O", "O", "O", "O", "O", "Zr", "Zr", "Zr", "Zr", "Zr", "Zr", "O", "O", "O", "O", "O", "O", "O", "O", "O", "O", "O", "O", "Ba", "Ba", "Ba", "Ba", "Ba", "Ba", "O", "O", "O", "O", "O", "O", "Zr", "Zr", "Zr", "Zr", "Zr", "Zr", "O", "O", "O", "O", "O", "O", "O", "O", "O", "O", "O", "O", "Ru", "Ru", "Ru", "Ru", "Ru", "Ru", "Ru", "Ru", "Ru", "Ru", "Ru", "Ru", "Ru", "Ru", "Ru", "Ru", "Ru", "Ru", "Ru", "Ru", "Ru", "Ru", "Ru", "Ru", "Ru", "Ru", "Ru", "Ru", "Ru", "Ru", "Ru", "Ru", "Ru", "Ru", "Ru", "Ru", "Ru", "Ru", "Ru", "Ru", "Ru", "Ru", "Ru", "Ru", "Ru", "Ru", "Ru", "Ru", "Ru", "Ru", "Ru", "Ru", "Ru", "Ru", "Ru", "Ru", "Ru", "Ru", "Ru", "Ru", "Ru", "Ru", "Ru", "Ru", "Ru", "Ru", "Ru", "Ru"], "positions_angstrom": [[-4.254, 4.123, 11.595], [-4.273, 8.439, 11.584], [-4.194, 12.601, 11.579], [-0.013, -0.017, 11.58], [0.083, 4.132, 11.58], [0.069, 8.442, 11.599], [1.995, 10.394, 11.68], [-2.086, 6.256, 12.078], [-1.978, 10.552, 11.689], [-2.142, 14.668, 11.676], [-6.296, 10.51, 11.673], [2.137, 6.319, 11.669], [-2.103, 2.088, 9.665], [-2.095, 6.286, 9.562], [-2.089, 10.487, 9.671], [-6.298, 6.285, 9.669], [-6.29, 10.484, 9.647], [2.104, 6.296, 9.662], [-0.0, 10.483, 9.545], [-4.154, 6.29, 9.714], [-4.183, 10.476, 9.638], [-4.192, 14.678, 9.6], [-0.008, 2.104, 9.628], [-0.04, 6.286, 9.703], [-2.093, 4.228, 9.72], [-2.103, 8.346, 9.731], [-2.089, 12.577, 9.594], [-6.271, 8.386, 9.614], [2.084, 4.198, 9.603], [2.087, 8.388, 9.578], [-4.193, 4.193, 7.491], [-4.193, 8.387, 7.491], [-4.193, 12.58, 7.491], [0.0, 0.0, 7.491], [0.0, 4.193, 7.491], [0.0, 8.387, 7.491], [-2.097, 2.097, 7.491], [-2.097, 6.29, 7.491], [-2.097, 10.483, 7.491], [-6.29, 6.29, 7.491], [-6.29, 10.483, 7.491], [2.097, 6.29, 7.491], [-2.096, 2.097, 5.516], [-2.096, 6.29, 5.516], [-2.096, 10.483, 5.516], [-6.29, 6.29, 5.516], [-6.29, 10.483, 5.516], [2.097, 6.29, 5.516], [-0.0, 10.483, 5.502], [-4.194, 6.29, 5.502], [-4.194, 10.483, 5.502], [-4.194, 14.676, 5.502], [-0.0, 2.097, 5.502], [-0.0, 6.29, 5.502], [-2.097, 4.193, 5.5], [-2.097, 8.386, 5.5], [-2.097, 12.58, 5.5], [-6.29, 8.386, 5.5], [2.096, 4.193, 5.5], [2.096, 8.386, 5.5], [-6.986, 18.539, 14.732], [-7.871, 21.052, 14.81], [-8.929, 23.462, 14.771], [-2.32, 13.118, 14.787], [-3.246, 15.566, 14.789], [-4.294, 18.088, 14.807], [-5.303, 20.564, 14.8], [-6.293, 23.02, 13.936], [-7.195, 25.388, 14.801], [-1.599, 17.569, 14.793], [-2.474, 19.985, 14.764], [-3.539, 22.502, 14.777], [-4.573, 24.867, 14.819], [-9.694, 19.045, 14.72], [0.189, 19.493, 14.805], [-0.847, 22.012, 14.799], [-5.979, 16.067, 14.785], [-5.762, 17.585, 16.83], [-6.734, 20.049, 16.875], [-7.704, 22.527, 16.879], [-9.449, 20.54, 16.821], [-2.054, 14.623, 16.852], [-3.053, 17.098, 16.847], [-4.016, 19.563, 16.851], [-5.028, 22.045, 16.863], [-6.01, 24.468, 16.894], [-0.319, 16.591, 16.841], [-1.301, 19.06, 16.865], [-2.294, 21.519, 16.84], [-3.283, 23.992, 16.872], [-8.461, 18.081, 16.808], [-6.976, 26.959, 16.844], [0.411, 21.036, 16.84], [-4.758, 15.123, 16.855], [-6.983, 18.542, 18.982], [-7.97, 21.009, 18.982], [-8.956, 23.476, 18.982], [-2.296, 13.116, 18.982], [-3.283, 15.582, 18.982], [-4.27, 18.049, 18.982], [-5.256, 20.516, 18.982], [-6.243, 22.982, 18.982], [-7.23, 25.449, 18.982], [-1.556, 17.556, 18.982], [-2.543, 20.022, 18.982], [-3.53, 22.489, 18.982], [-4.516, 24.956, 18.982], [-9.696, 19.036, 18.982], [0.17, 19.529, 18.982], [-0.816, 21.996, 18.982], [-5.996, 16.076, 18.982], [-5.75, 17.556, 21.11], [-6.736, 20.022, 21.11], [-7.723, 22.489, 21.11], [-9.45, 20.516, 21.11], [-2.05, 14.596, 21.11], [-3.036, 17.062, 21.11], [-4.023, 19.529, 21.11], [-5.01, 21.996, 21.11], [-5.996, 24.462, 21.11], [-0.323, 16.569, 21.11], [-1.31, 19.036, 21.11], [-2.296, 21.502, 21.11], [-3.283, 23.969, 21.11], [-8.463, 18.049, 21.11], [-6.983, 26.929, 21.11], [0.417, 21.009, 21.11], [-4.763, 15.089, 21.11]]}, "notes_on_the_results": {"warnings": ["The ceramic's highest atom, from which the height is taken, is one O that stands 0.38 Å higher than the top of the bare face. It needn't have risen alone."]}, "run_times": ["search of a film's placings with PET-MAD (128 atoms): 105 s on 16 vCPUs (AMD EPYC).", "r²SCAN+rVV10 relaxation of a slab, 5 runs (60 to 128 atoms): 48 to 611 s each on 16 vCPUs (AMD EPYC, Intel Xeon).", "r²SCAN+rVV10 levels of a slab (128 atoms): 80 s on 16 vCPUs (AMD EPYC)."]}